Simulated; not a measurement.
{"material": "amorphous Y₀.₆La₀.₄O₁.₅ on InAs", "family": "amorphous insulators on silicon, germanium and other cubic channels", "design": {"channel": "InAs", "host": "Y", "guest": "La", "share": 0.4, "nitrogen": 0}, "what": "one periodic stack of amorphous Y₀.₆La₀.₄O₁.₅ and InAs(001), with two interfaces", "formula": "In48La23Y35As40O99", "method": "A stack is periodic, with two abrupt interfaces on InAs(001), and has no native oxide, interlayer, hydrogen or fixed charge. Both of the channel's faces end in In. The insulator has just enough extra anions to take the electrons of the faces' cut bonds. The insulator was melted and quenched between the faces by the learned potential PET-MAD, with every mass set to 25 u, under restraints that keep the channel whole, its back bonds free of anions, the anions apart and the film unpolarised. Then r²SCAN relaxed it for up to about eight steps at one k-point, with the channel's inner planes held, and lined up the two sides by the potentials at their atoms. The insulator's edges are medians over 6 cells of the glass alone, which PET-MAD quenched and r²SCAN relaxed. They are from PBE0 with 1/ε∞ of exact exchange, in one snapshot of PET-MAD's zero-point and 300 K vibrations. The channel's edges are HSE06's at r²SCAN's lattice, with the valence edge raised as spin–orbit coupling raises r²SCAN's. The code is our DFT code, but for the channel's lattice and spin–orbit shift and the glass's ε∞, which are VASP's.", "check_against_measurements": {"summary": "This method failed its check, against internal photoemission from one group on 12 channels and photoemission from seven groups on silicon. Between channels, a change in the insulator's conduction edge over the channel's valence edge was 0.68 eV off (root mean square), where 0.5 was allowed and predicting no change gives 0.70. A change of insulator was 0.69 eV off for electrons, against 0.64, and 0.87 for holes, against 0.92. Without silica, both were about twice as far off as predicting no change. Against internal photoemission, the conduction edges of insulators other than silica lay 0.5 eV too low on silicon, on average, and 0.5 eV too high on germanium. Barriers for holes were 0.7 eV too high on average, and Al₂O₃'s and HfO₂'s on silicon 0.9 to 2.3 eV too high. Nine of the alloy channels weren't compared, SiGe among them. The channel's gap, which the barrier for electrons subtracts, is unchecked, as are the density, the permittivity and the bonds.", "properties": {}}, "caveats": ["The potential feels no long-range field, and it sets where the ions near the interface end up, and so the interface's dipole. Melting eight pairs again in r²SCAN moved their mean barriers by up to 0.7 eV, and the standard errors leave that out.", "A stack has a gap if r²SCAN gives it over 0.3 eV at its one k-point. The others are averaged in, and the mean is unsound if they are the majority.", "By our own rule, a cell is partly crystallised if its cations' strongest Bragg peak is over half a perfect crystal's. Glassy ones have 0.15 to 0.4 of it, and some lie between.", "The hybrid's gaps of these glasses can miss those of real films by about 2 eV either way. Silica's is 9.9 eV against a measured 8.9 (Afanas'ev and Stesmans, 2000)."], "this_stack": {"electron_barrier_ev": 3.015, "hole_barrier_ev": 2.079, "r2scan_gap_at_one_k_point_ev": 1.334}, "mean_of_all_stacks": {"electron_barrier_ev": 3.129, "hole_barrier_ev": 1.969, "percent_with_a_gap": 100.0}, "partly_crystallised": false, "strongest_bragg_peak_of_the_cations": 0.491, "mean_atom_of_the_channel_faces": {"bonds_to_insulator_anions": 2.312, "bonds_to_insulator_cations": 0.0, "bonds_along_the_face": 0.0, "share_with_under_four_bonds": 0.0}, "largest_force_left_ev_angstrom": 0.056, "quench_ps": 13.8, "structure_from_learned_potential": {"lattice_angstrom": [[12.219, 0.0, 0.0], [0.0, 12.219, 0.0], [0.0, 0.0, 33.805]], "sites_fractional": [["In", 0.0149, 0.0092, 0.4445], ["In", 0.2324, 0.2258, 0.4518], ["In", 0.0238, 0.5204, 0.4481], ["In", 0.2561, 0.7594, 0.4582], ["In", 0.5062, 0.0136, 0.4598], ["In", 0.7482, 0.2437, 0.4456], ["In", 0.508, 0.5198, 0.4526], ["In", 0.7727, 0.7939, 0.4636], ["As", 0.1351, 0.3758, 0.4067], ["As", 0.3806, 0.1258, 0.4093], ["As", 0.1359, 0.8726, 0.4056], ["As", 0.3775, 0.6362, 0.4088], ["As", 0.626, 0.3847, 0.4072], ["As", 0.8839, 0.1332, 0.403], ["As", 0.6286, 0.8807, 0.4118], ["As", 0.8702, 0.635, 0.4122], ["In", 0.0086, 0.2597, 0.3594], ["In", 0.2543, 0.0026, 0.3611], ["In", 0.0, 0.75, 0.3624], ["In", 0.2578, 0.5059, 0.3617], ["In", 0.5013, 0.2545, 0.3617], ["In", 0.7499, 0.9993, 0.3621], ["In", 0.5071, 0.7561, 0.3628], ["In", 0.7567, 0.5073, 0.3619], ["As", 0.125, 0.125, 0.3163], ["As", 0.375, 0.375, 0.3163], ["As", 0.125, 0.625, 0.3163], ["As", 0.375, 0.875, 0.3163], ["As", 0.625, 0.125, 0.3163], ["As", 0.875, 0.375, 0.3163], ["As", 0.625, 0.625, 0.3163], ["As", 0.875, 0.875, 0.3163], ["In", 0.0, 0.0, 0.2711], ["In", 0.25, 0.25, 0.2711], ["In", 0.0, 0.5, 0.2711], ["In", 0.25, 0.75, 0.2711], ["In", 0.5, 0.0, 0.2711], ["In", 0.75, 0.25, 0.2711], ["In", 0.5, 0.5, 0.2711], ["In", 0.75, 0.75, 0.2711], ["As", 0.125, 0.375, 0.2259], ["As", 0.375, 0.125, 0.2259], ["As", 0.125, 0.875, 0.2259], ["As", 0.375, 0.625, 0.2259], ["As", 0.625, 0.375, 0.2259], ["As", 0.875, 0.125, 0.2259], ["As", 0.625, 0.875, 0.2259], ["As", 0.875, 0.625, 0.2259], ["In", 0.0, 0.25, 0.1807], ["In", 0.25, 0.0, 0.1807], ["In", 0.0, 0.75, 0.1807], ["In", 0.25, 0.5, 0.1807], ["In", 0.5, 0.25, 0.1807], ["In", 0.75, 0.0, 0.1807], ["In", 0.5, 0.75, 0.1807], ["In", 0.75, 0.5, 0.1807], ["As", 0.125, 0.125, 0.1355], ["As", 0.375, 0.375, 0.1355], ["As", 0.125, 0.625, 0.1355], ["As", 0.375, 0.875, 0.1355], ["As", 0.625, 0.125, 0.1355], ["As", 0.875, 0.375, 0.1355], ["As", 0.625, 0.625, 0.1355], ["As", 0.875, 0.875, 0.1355], ["In", 0.9998, 0.9977, 0.0899], ["In", 0.249, 0.2546, 0.0893], ["In", 0.9995, 0.5015, 0.0887], ["In", 0.251, 0.7504, 0.0902], ["In", 0.4919, 0.0069, 0.0914], ["In", 0.7506, 0.2514, 0.0903], ["In", 0.4957, 0.5029, 0.0901], ["In", 0.7589, 0.7436, 0.0914], ["As", 0.1424, 0.3966, 0.0445], ["As", 0.3756, 0.1317, 0.0411], ["As", 0.1278, 0.8734, 0.0427], ["As", 0.3724, 0.6289, 0.0425], ["As", 0.6273, 0.3832, 0.0451], ["As", 0.8759, 0.1244, 0.0436], ["As", 0.6228, 0.8722, 0.0539], ["As", 0.8829, 0.6351, 0.0385], ["In", 0.0249, 0.2519, 0.0093], ["In", 0.2338, 0.0182, 0.9988], ["In", 0.025, 0.7476, 0.99], ["In", 0.2544, 0.5282, 0.9866], ["In", 0.5015, 0.264, 0.9977], ["In", 0.7201, 0.0095, 0.0085], ["In", 0.5184, 0.7469, 0.0048], ["In", 0.7296, 0.5283, 0.9995], ["O", 0.043, 0.1114, 0.745], ["O", 0.0916, 0.071, 0.6485], ["O", 0.4498, 0.4201, 0.4976], ["O", 0.1661, 0.8968, 0.5827], ["La", 0.0528, 0.0214, 0.8107], ["La", 0.0165, 0.7771, 0.8727], ["Y", 0.2699, 0.2858, 0.9319], ["O", 0.4505, 0.0814, 0.5159], ["La", 0.7598, 0.2575, 0.9496], ["Y", 0.7802, 0.0327, 0.5152], ["O", 0.8961, 0.9171, 0.4748], ["Y", 0.2363, 0.9693, 0.6345], ["O", 0.6229, 0.1328, 0.9837], ["O", 0.1989, 0.7384, 0.8786], ["O", 0.3331, 0.5618, 0.8247], ["Y", 0.0541, 0.2547, 0.5256], ["O", 0.0146, 0.4334, 0.5019], ["O", 0.4884, 0.2346, 0.822], ["Y", 0.5261, 0.2532, 0.8861], ["O", 0.8096, 0.6084, 0.6598], ["O", 0.9893, 0.85, 0.9433], ["O", 0.8304, 0.6991, 0.512], ["Y", 0.4881, 0.5263, 0.5506], ["La", 0.7297, 0.7623, 0.9193], ["O", 0.1279, 0.6273, 0.557], ["Y", 0.0543, 0.296, 0.8687], ["O", 0.3735, 0.8576, 0.6675], ["Y", 0.9854, 0.5241, 0.6985], ["O", 0.1349, 0.4037, 0.9179], ["O", 0.9179, 0.7078, 0.5868], ["La", 0.0073, 0.7786, 0.5274], ["O", 0.1104, 0.8502, 0.6669], ["O", 0.0698, 0.423, 0.7459], ["O", 0.989, 0.9711, 0.8738], ["O", 0.8778, 0.6509, 0.9012], ["Y", 0.9515, 0.7267, 0.7686], ["O", 0.7709, 0.4677, 0.9432], ["O", 0.5279, 0.2919, 0.7107], ["O", 0.897, 0.1905, 0.6194], ["O", 0.9257, 0.4223, 0.8761], ["Y", 0.6957, 0.5112, 0.6188], ["O", 0.5923, 0.6116, 0.4971], ["Y", 0.2839, 0.0441, 0.8854], ["O", 0.3538, 0.3866, 0.975], ["Y", 0.5243, 0.0476, 0.5833], ["O", 0.8781, 0.9271, 0.6375], ["O", 0.6335, 0.4266, 0.5578], ["O", 0.8694, 0.5717, 0.7434], ["O", 0.7516, 0.3193, 0.5013], ["O", 0.8944, 0.1451, 0.9186], ["O", 0.6418, 0.0551, 0.7699], ["O", 0.6924, 0.9124, 0.8709], ["Y", 0.3039, 0.2505, 0.5752], ["O", 0.6272, 0.6367, 0.8813], ["O", 0.6204, 0.8271, 0.6861], ["La", 0.2321, 0.7187, 0.6868], ["O", 0.1512, 0.1625, 0.896], ["O", 0.8483, 0.9909, 0.8068], ["Y", 0.5053, 0.779, 0.5144], ["La", 0.5567, 0.9917, 0.925], ["O", 0.7633, 0.2031, 0.8279], ["O", 0.9312, 0.3404, 0.9706], ["O", 0.5085, 0.4672, 0.6478], ["O", 0.2369, 0.2861, 0.5104], ["O", 0.4667, 0.8411, 0.958], ["O", 0.0707, 0.6032, 0.6466], ["Y", 0.9538, 0.7572, 0.6484], ["La", 0.5558, 0.2577, 0.5162], ["O", 0.3159, 0.7409, 0.7489], ["O", 0.031, 0.6014, 0.8111], ["La", 0.9867, 0.9856, 0.6981], ["O", 0.965, 0.3733, 0.6656], ["O", 0.814, 0.0827, 0.7023], ["O", 0.5659, 0.3323, 0.9461], ["La", 0.3311, 0.8534, 0.8091], ["Y", 0.0047, 0.533, 0.5906], ["O", 0.7429, 0.5026, 0.8131], ["O", 0.6128, 0.6601, 0.5874], ["O", 0.8923, 0.8017, 0.7096], ["Y", 0.7624, 0.51, 0.8777], ["O", 0.0527, 0.8366, 0.8045], ["Y", 0.7383, 0.6914, 0.7151], ["La", 0.7672, 0.5082, 0.5142], ["Y", 0.7864, 0.2691, 0.5746], ["Y", 0.706, 0.9735, 0.6609], ["O", 0.0057, 0.2254, 0.8135], ["O", 0.8401, 0.4618, 0.577], ["O", 0.3954, 0.9014, 0.8802], ["O", 0.1014, 0.3788, 0.5789], ["O", 0.9046, 0.1556, 0.5384], ["O", 0.3386, 0.4415, 0.5711], ["La", 0.814, 0.2677, 0.6821], ["O", 0.5233, 0.8047, 0.7939], ["O", 0.1021, 0.6054, 0.9648], ["O", 0.1726, 0.383, 0.8264], ["Y", 0.3627, 0.37, 0.8173], ["La", 0.1993, 0.5645, 0.7716], ["Y", 0.0319, 0.0348, 0.9314], ["O", 0.671, 0.8701, 0.5155], ["O", 0.3129, 0.5245, 0.7067], ["Y", 0.4832, 0.473, 0.7177], ["Y", 0.8037, 0.0689, 0.8684], ["O", 0.2234, 0.9519, 0.9399], ["O", 0.1915, 0.8327, 0.5096], ["La", 0.9209, 0.4471, 0.795], ["O", 0.7, 0.3311, 0.6325], ["O", 0.7118, 0.9193, 0.9567], ["Y", 0.7569, 0.7964, 0.5704], ["O", 0.6591, 0.1407, 0.9012], ["La", 0.0889, 0.2602, 0.6352], ["O", 0.8826, 0.9227, 0.5546], ["La", 0.2245, 0.5452, 0.8782], ["Y", 0.971, 0.4844, 0.9376], ["Y", 0.1292, 0.2666, 0.7682], ["O", 0.399, 0.1489, 0.9167], ["O", 0.6358, 0.8996, 0.6047], ["O", 0.4813, 0.237, 0.5807], ["O", 0.2404, 0.0096, 0.8249], ["O", 0.1171, 0.1136, 0.4792], ["Y", 0.3191, 0.796, 0.9242], ["O", 0.144, 0.6254, 0.4713], ["Y", 0.9725, 0.0426, 0.5921], ["La", 0.3082, 0.4843, 0.6372], ["O", 0.3379, 0.0641, 0.5916], ["La", 0.5812, 0.6242, 0.8048], ["O", 0.4009, 0.9676, 0.756], ["O", 0.6757, 0.133, 0.5567], ["O", 0.3393, 0.607, 0.9331], ["O", 0.3691, 0.6524, 0.5249], ["La", 0.5116, 0.5075, 0.9242], ["O", 0.653, 0.1164, 0.4719], ["O", 0.6194, 0.6389, 0.9714], ["O", 0.5016, 0.4517, 0.7827], ["La", 0.2665, 0.0012, 0.5286], ["O", 0.3056, 0.2628, 0.7682], ["O", 0.087, 0.6592, 0.729], ["O", 0.5846, 0.1002, 0.6442], ["O", 0.8018, 0.3075, 0.751], ["La", 0.6534, 0.3342, 0.8002], ["O", 0.3465, 0.6696, 0.6204], ["O", 0.3693, 0.3763, 0.8861], ["La", 0.4623, 0.1414, 0.7577], ["Y", 0.5296, 0.2745, 0.6451], ["O", 0.4274, 0.8514, 0.569], ["O", 0.6145, 0.4035, 0.8713], ["Y", 0.6828, 0.9005, 0.8038], ["O", 0.1272, 0.15, 0.5712], ["O", 0.1266, 0.1423, 0.9784], ["Y", 0.4709, 0.8252, 0.7274], ["Y", 0.502, 0.7806, 0.6244], ["O", 0.2864, 0.2946, 0.6372], ["O", 0.7551, 0.7507, 0.7799], ["Y", 0.266, 0.7418, 0.5678], ["La", 0.2193, 0.4912, 0.517], ["O", 0.5724, 0.6277, 0.7317], ["Y", 0.8086, 0.1289, 0.7699], ["O", 0.3992, 0.8755, 0.4775]]}, "structure_after_r2scan": {"lattice_angstrom": [[12.219, 0.0, 0.0], [0.0, 12.219, 0.0], [0.0, 0.0, 33.805]], "sites_fractional": [["In", 0.0061, 0.9978, 0.4445], ["In", 0.2231, 0.2171, 0.4524], ["In", 0.014, 0.5114, 0.4479], ["In", 0.25, 0.747, 0.4598], ["In", 0.4949, 0.0027, 0.4604], ["In", 0.7374, 0.2328, 0.4464], ["In", 0.4991, 0.5084, 0.4525], ["In", 0.7625, 0.784, 0.464], ["As", 0.1305, 0.3698, 0.4065], ["As", 0.3748, 0.1215, 0.4096], ["As", 0.1332, 0.8655, 0.4059], ["As", 0.3723, 0.6297, 0.4086], ["As", 0.6234, 0.3793, 0.4068], ["As", 0.8786, 0.128, 0.4037], ["As", 0.6234, 0.876, 0.4117], ["As", 0.8656, 0.6313, 0.4115], ["In", 0.0036, 0.2546, 0.36], ["In", 0.2501, 0.9985, 0.3619], ["In", 0.9969, 0.7466, 0.3629], ["In", 0.2534, 0.501, 0.3622], ["In", 0.497, 0.2502, 0.3624], ["In", 0.7456, 0.9949, 0.3628], ["In", 0.5032, 0.7516, 0.3636], ["In", 0.7536, 0.5038, 0.3622], ["As", 0.125, 0.125, 0.3163], ["As", 0.375, 0.375, 0.3163], ["As", 0.125, 0.625, 0.3163], ["As", 0.375, 0.875, 0.3163], ["As", 0.625, 0.125, 0.3163], ["As", 0.875, 0.375, 0.3163], ["As", 0.625, 0.625, 0.3163], ["As", 0.875, 0.875, 0.3163], ["In", 0.0, 0.0, 0.2711], ["In", 0.25, 0.25, 0.2711], ["In", 0.0, 0.5, 0.2711], ["In", 0.25, 0.75, 0.2711], ["In", 0.5, 0.0, 0.2711], ["In", 0.75, 0.25, 0.2711], ["In", 0.5, 0.5, 0.2711], ["In", 0.75, 0.75, 0.2711], ["As", 0.125, 0.375, 0.2259], ["As", 0.375, 0.125, 0.2259], ["As", 0.125, 0.875, 0.2259], ["As", 0.375, 0.625, 0.2259], ["As", 0.625, 0.375, 0.2259], ["As", 0.875, 0.125, 0.2259], ["As", 0.625, 0.875, 0.2259], ["As", 0.875, 0.625, 0.2259], ["In", 0.0, 0.25, 0.1807], ["In", 0.25, 0.0, 0.1807], ["In", 0.0, 0.75, 0.1807], ["In", 0.25, 0.5, 0.1807], ["In", 0.5, 0.25, 0.1807], ["In", 0.75, 0.0, 0.1807], ["In", 0.5, 0.75, 0.1807], ["In", 0.75, 0.5, 0.1807], ["As", 0.125, 0.125, 0.1355], ["As", 0.375, 0.375, 0.1355], ["As", 0.125, 0.625, 0.1355], ["As", 0.375, 0.875, 0.1355], ["As", 0.625, 0.125, 0.1355], ["As", 0.875, 0.375, 0.1355], ["As", 0.625, 0.625, 0.1355], ["As", 0.875, 0.875, 0.1355], ["In", 0.0018, 0.9948, 0.0896], ["In", 0.2494, 0.2531, 0.0888], ["In", 0.9983, 0.5012, 0.088], ["In", 0.2515, 0.7494, 0.0897], ["In", 0.4922, 0.0057, 0.0909], ["In", 0.7512, 0.2497, 0.0894], ["In", 0.4952, 0.5026, 0.0898], ["In", 0.7574, 0.7444, 0.0907], ["As", 0.1394, 0.3925, 0.0444], ["As", 0.3715, 0.1257, 0.0407], ["As", 0.1248, 0.8676, 0.0422], ["As", 0.3656, 0.6212, 0.0421], ["As", 0.6216, 0.3775, 0.0455], ["As", 0.8739, 0.1168, 0.0439], ["As", 0.6175, 0.8676, 0.0529], ["As", 0.8768, 0.6303, 0.0382], ["In", 0.02, 0.2469, 0.0096], ["In", 0.2278, 0.0134, 0.9978], ["In", 0.0196, 0.7396, 0.9898], ["In", 0.2461, 0.5178, 0.9852], ["In", 0.4946, 0.2591, 0.9974], ["In", 0.7157, 0.0042, 0.0074], ["In", 0.5112, 0.7398, 0.0046], ["In", 0.7218, 0.52, 0.9994], ["O", 0.0279, 0.0958, 0.7461], ["O", 0.0774, 0.0574, 0.6481], ["O", 0.4382, 0.4082, 0.4965], ["O", 0.1473, 0.8839, 0.5824], ["La", 0.0377, 0.0056, 0.8107], ["La", 0.007, 0.767, 0.8742], ["Y", 0.2582, 0.273, 0.9324], ["O", 0.4367, 0.0695, 0.516], ["La", 0.7529, 0.2515, 0.9478], ["Y", 0.7679, 0.0205, 0.5152], ["O", 0.886, 0.9071, 0.4744], ["Y", 0.2206, 0.9553, 0.6345], ["O", 0.6235, 0.1334, 0.9853], ["O", 0.191, 0.7281, 0.8777], ["O", 0.3153, 0.5472, 0.8244], ["Y", 0.04, 0.243, 0.5253], ["O", 0.999, 0.4217, 0.5007], ["O", 0.4735, 0.2215, 0.8229], ["Y", 0.5165, 0.243, 0.8862], ["O", 0.794, 0.5965, 0.6595], ["O", 0.9903, 0.8445, 0.9441], ["O", 0.8184, 0.6871, 0.5118], ["Y", 0.4746, 0.5157, 0.5501], ["La", 0.7144, 0.7509, 0.9197], ["O", 0.1155, 0.614, 0.558], ["Y", 0.0309, 0.2746, 0.8726], ["O", 0.3564, 0.8433, 0.667], ["Y", 0.9717, 0.5086, 0.6991], ["O", 0.1209, 0.3887, 0.9195], ["O", 0.905, 0.6937, 0.5869], ["La", 0.9958, 0.7661, 0.5283], ["O", 0.0949, 0.8363, 0.6666], ["O", 0.0556, 0.4057, 0.7463], ["O", 0.9727, 0.9595, 0.8747], ["O", 0.8657, 0.6435, 0.9025], ["Y", 0.9356, 0.7109, 0.7693], ["O", 0.7622, 0.4593, 0.9435], ["O", 0.513, 0.2769, 0.7111], ["O", 0.8833, 0.1741, 0.6195], ["O", 0.9123, 0.4119, 0.8776], ["Y", 0.6794, 0.4971, 0.6188], ["O", 0.5804, 0.6005, 0.4972], ["Y", 0.2784, 0.0339, 0.8842], ["O", 0.3452, 0.3748, 0.975], ["Y", 0.5102, 0.0334, 0.5832], ["O", 0.8631, 0.911, 0.637], ["O", 0.6177, 0.4136, 0.5581], ["O", 0.8551, 0.5584, 0.7434], ["O", 0.7392, 0.3062, 0.5022], ["O", 0.8983, 0.151, 0.9128], ["O", 0.6252, 0.0397, 0.7698], ["O", 0.6756, 0.9035, 0.8713], ["Y", 0.2907, 0.2379, 0.5751], ["O", 0.6136, 0.625, 0.8819], ["O", 0.6026, 0.8123, 0.6853], ["La", 0.2166, 0.7049, 0.6865], ["O", 0.1442, 0.1481, 0.8962], ["O", 0.8311, 0.9763, 0.8072], ["Y", 0.4944, 0.7673, 0.5151], ["La", 0.5483, 0.9811, 0.9233], ["O", 0.7465, 0.1884, 0.8269], ["O", 0.92, 0.3347, 0.973], ["O", 0.4938, 0.4512, 0.6483], ["O", 0.2234, 0.2755, 0.5106], ["O", 0.4605, 0.828, 0.9566], ["O", 0.0569, 0.5882, 0.6471], ["Y", 0.939, 0.7427, 0.6492], ["La", 0.5427, 0.246, 0.5174], ["O", 0.3003, 0.7276, 0.749], ["O", 0.0183, 0.5848, 0.8111], ["La", 0.9712, 0.9721, 0.698], ["O", 0.95, 0.3606, 0.6647], ["O", 0.7984, 0.0672, 0.702], ["O", 0.5574, 0.325, 0.9457], ["La", 0.3142, 0.8342, 0.8103], ["Y", 0.9901, 0.5198, 0.5917], ["O", 0.7324, 0.4891, 0.8134], ["O", 0.5971, 0.6462, 0.5868], ["O", 0.8774, 0.7889, 0.7102], ["Y", 0.7504, 0.5008, 0.8776], ["O", 0.0359, 0.8203, 0.8058], ["Y", 0.7235, 0.678, 0.7148], ["La", 0.7554, 0.4952, 0.5151], ["Y", 0.7741, 0.2545, 0.5751], ["Y", 0.6911, 0.9585, 0.6608], ["O", 0.9903, 0.2075, 0.816], ["O", 0.8251, 0.4482, 0.5776], ["O", 0.3855, 0.8889, 0.8796], ["O", 0.0856, 0.3652, 0.5779], ["O", 0.8922, 0.1418, 0.5385], ["O", 0.327, 0.4272, 0.5704], ["La", 0.7998, 0.2531, 0.6819], ["O", 0.5059, 0.7911, 0.7939], ["O", 0.0912, 0.5954, 0.9646], ["O", 0.1572, 0.3649, 0.8277], ["Y", 0.3484, 0.3566, 0.8179], ["La", 0.1854, 0.5493, 0.7709], ["Y", 0.0266, 0.0284, 0.9303], ["O", 0.6592, 0.858, 0.515], ["O", 0.2986, 0.511, 0.7064], ["Y", 0.468, 0.4572, 0.7178], ["Y", 0.7941, 0.0584, 0.8677], ["O", 0.218, 0.9446, 0.9395], ["O", 0.1814, 0.8211, 0.51], ["La", 0.9101, 0.4318, 0.7959], ["O", 0.6852, 0.3167, 0.6324], ["O", 0.7071, 0.9143, 0.9557], ["Y", 0.7449, 0.7838, 0.5707], ["O", 0.652, 0.1312, 0.9017], ["La", 0.0737, 0.2469, 0.6346], ["O", 0.8696, 0.9089, 0.5541], ["La", 0.2086, 0.5291, 0.8776], ["Y", 0.9589, 0.4766, 0.9382], ["Y", 0.115, 0.2511, 0.7709], ["O", 0.392, 0.1378, 0.9174], ["O", 0.6218, 0.8853, 0.6043], ["O", 0.4679, 0.2219, 0.5813], ["O", 0.2255, 0.9932, 0.8254], ["O", 0.108, 0.1033, 0.479], ["Y", 0.3088, 0.7854, 0.9236], ["O", 0.1336, 0.6157, 0.4711], ["Y", 0.9604, 0.0271, 0.5919], ["La", 0.2957, 0.4712, 0.6369], ["O", 0.3232, 0.0497, 0.5918], ["La", 0.5694, 0.6113, 0.8032], ["O", 0.3839, 0.9548, 0.7557], ["O", 0.6633, 0.1186, 0.5569], ["O", 0.3264, 0.5958, 0.9333], ["O", 0.3541, 0.6414, 0.5234], ["La", 0.4991, 0.4979, 0.9236], ["O", 0.642, 0.106, 0.4717], ["O", 0.6111, 0.6303, 0.9719], ["O", 0.4861, 0.4379, 0.7828], ["La", 0.2501, 0.9922, 0.5295], ["O", 0.291, 0.2509, 0.769], ["O", 0.0707, 0.6451, 0.7291], ["O", 0.5705, 0.085, 0.644], ["O", 0.7867, 0.2912, 0.7504], ["La", 0.6405, 0.3221, 0.7996], ["O", 0.335, 0.6554, 0.6194], ["O", 0.3578, 0.3656, 0.8867], ["La", 0.446, 0.1284, 0.7583], ["Y", 0.5158, 0.2593, 0.6454], ["O", 0.4136, 0.8382, 0.5689], ["O", 0.6046, 0.3924, 0.8715], ["Y", 0.665, 0.8881, 0.8043], ["O", 0.1148, 0.1361, 0.5702], ["O", 0.1228, 0.1393, 0.9776], ["Y", 0.4532, 0.814, 0.7275], ["Y", 0.4882, 0.7672, 0.625], ["O", 0.2712, 0.2808, 0.6367], ["O", 0.7362, 0.7369, 0.7798], ["Y", 0.2537, 0.7306, 0.5677], ["La", 0.2051, 0.4797, 0.5176], ["O", 0.5604, 0.6099, 0.7313], ["Y", 0.7925, 0.1129, 0.7693], ["O", 0.3924, 0.862, 0.4765]]}, "definitions": "The barrier for holes is the channel's valence edge less the insulator's, and that for electrons is the insulator's conduction edge less the channel's. By our own rule, the glass's valence edge passes over one filled level for every 20 anions, which in oxides usually puts it 0.2 to 0.7 eV under the highest, and with nitrogen can put it further. Its conduction edge passes over up to as many empty levels that are spread over fewer than ten atoms.", "run_times": ["r²SCAN and HSE06 on the channel's crystal in our DFT code (8 atoms): 52 s on 16 vCPUs (AMD EPYC).", "melt, quench and vibrations of the glass with PET-MAD, 6 runs (95 atoms): 1,734 to 2,114 s each on 4 vCPUs (AMD EPYC).", "r²SCAN relaxation of the glass in our DFT code, 6 runs (95 atoms): 116 to 530 s each on 16 vCPUs (AMD EPYC, Intel Xeon).", "levels of the glass in our DFT code, once with HSE06 and twice with dielectric-dependent PBE0, 6 runs (95 atoms): 254 to 1,457 s each on 16 vCPUs (AMD EPYC, Intel Xeon).", "melt and quench of the insulator on the channel with PET-MAD, 10 runs (245 atoms): 675 to 1,575 s each on 16 vCPUs (AMD EPYC, Intel Xeon).", "r²SCAN relaxation of the stack in our DFT code, 10 runs (245 atoms): 369 to 1,183 s each on 16 vCPUs (AMD EPYC, Intel Xeon)."]}